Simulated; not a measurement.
{"formula": "BaMgS2", "space_group": "Cmcm", "property": "band gap under pressure", "method": {"name": "r²SCAN+rVV10, from cells of slightly less and more volume with the shape and atoms relaxed, at 0 K", "program": "dft", "known_error": "In our tests of r²SCAN on nine mostly stiff crystals without moments, the gap's dE/d ln V was on average 1.0 eV from the measured one and its dE/dP 7 meV per GPa, though a soft crystal's error per GPa can be many times that."}, "notes": ["The remaining notes are on the crystal's structure and ground state.", "The gap in r²SCAN+rVV10 is typically 20 to 30% too narrow, by our tests."], "caution": "Some of these results are doubtful; see the notes after them.", "values": {"gap_slope_with_pressure_meV_per_GPa": null, "gap_slope_with_log_volume_eV": null, "least_direct_gap_slope_with_log_volume_eV": 3.85, "hydrostatic_bulk_modulus_GPa": 50.5}, "structure": {"cell": {"a": 4.136, "b": 14.124, "c": 7.123}, "sites": [["Ba", "4c", 0, 0.3798, 0.25], ["Mg", "4c", 0, 0.1153, 0.25], ["S", "4a", 0, 0, 0], ["S", "4c", 0, 0.7077, 0.25]], "relaxed_in": "r²SCAN+rVV10", "starting_structure": "a calculated one, made by putting other elements into a structure from the Materials Project or the Crystallography Open Database and relaxing it with the learned potential PET-OMat"}, "ground_state": {"method": "r²SCAN+rVV10", "program": "dft", "energy_above_hull_meV_per_atom": 23, "band_gap_eV": 2.64, "magnetic_order": "none"}, "notes_on_the_results": {"notes": ["With 2% less and more volume (steps of 0.02 in ln V), and the shape and atoms relaxed, the pressure changes by +1.05 and −0.97 GPa, which is a bulk modulus of 50.5 GPa. Each 1% of volume changes a by 0.24%, b by 0.27% and c by 0.49%.", "The r²SCAN+rVV10 gap changes by −51 meV when squeezed and by +38 meV when stretched. Those make no single slope. The squeezed side alone gives a dE/d ln V of 2.57 eV and the stretched side 1.92, and neither counts as a result.", "The least direct gap changes by −79 meV when squeezed and by +74 meV when stretched, so its dE/d ln V is 3.85 eV and its dE/dP is −76.2 meV per GPa.", "In this method a strain lowers the structure's energy, so it is mechanically unstable, and these results are for it with its symmetry kept.", "The remaining notes are on the crystal's structure and ground state.", "Another structure of this formula, one from OQMD in space group Pmmn, lies 5 meV per atom below the crystal."]}, "run_times": {"this_property": ["r²SCAN+rVV10 relaxation in a fixed cell, 6 runs (8 atoms, 192 k-points): from 5 s (1 step) to 19 s (4 steps) on 16 vCPUs, summing to 55 s.", "r²SCAN+rVV10 single point with band energies, 3 runs (8 atoms, 48 k-points, bands at 26 k-points): 10 to 14 s each on 4 vCPUs (Intel Xeon), summing to 35 s.", "Together these used 17 vCPU-minutes."]}}